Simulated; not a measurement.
{"formula": "Gd(CN2)Cl", "space_group": "P2_1/m", "property": "magnetic ordering temperature, exchange couplings and magnons", "method": {"name": "r²SCAN fit to collinear orders' energies, with a classical Monte Carlo", "program": "The DFT code and UppASD 6.0.2", "known_error": "Our tests had too few crystals with such spins to give its error."}, "notes": ["These values belong to the calculated collinear order, which may well not be the real one, and another order would have others.", "The couplings are from the energies of collinear orders, with the relaxed crystal held. 16 runs were made, in cells of up to 20 atoms. The k-meshes have 30 to 60 points.", "The model leaves out anisotropy, which can hold a collinear order against a small gain.", "The Curie–Weiss temperature is much rougher than an ordering temperature, and can have the wrong sign where couplings compete.", "A coupling's neighbours are the number of such pairs that an atom of its first site has, on average.", "With the same couplings, quantum spins S would have mean-field and Curie–Weiss temperatures (S + 1)/S times as large as these classical ones.", "The model leaves out the spins' dipolar energy, which matters where they order at a few kelvin.", "The remaining notes are on the crystal's structure and ground state.", "The gap in r²SCAN is typically 20 to 30% too narrow, by our tests.", "r²SCAN can choose the wrong magnetic order, or give one to a crystal that really has none."], "caution": "Some of these results are doubtful; see the notes after them.", "values": {"neel_temperature_K": null, "mean_field_temperature_K": null, "curie_weiss_temperature_K": -4.5, "model_keeps_the_order": false, "magnon_bandwidth_meV": null, "mean_spins_with_what_they_induce_μB": {"Gd": 7.0}, "chief_couplings": [{"pair": "Gd–Gd", "distance_Å": 3.75, "neighbours": 2, "spins": "opposed", "J_meV": -0.4}, {"pair": "Gd–Gd", "distance_Å": 4.09, "neighbours": 2, "spins": "half opposed", "J_meV": -0.23}, {"pair": "Gd–Gd", "distance_Å": 4.89, "neighbours": 2, "spins": "half opposed", "J_meV": 0.16}, {"pair": "Gd–Gd", "distance_Å": 5.28, "neighbours": 2, "spins": "half opposed", "J_meV": 0.04}, {"pair": "Gd–Gd", "distance_Å": 5.32, "neighbours": 2, "spins": "opposed", "J_meV": -0.1}, {"pair": "Gd–Gd", "distance_Å": 6.51, "neighbours": 4, "spins": "parallel", "J_meV": -0.03}]}, "structure": {"cell": {"a": 5.32, "b": 3.75, "c": 7.397, "beta": 98.35}, "sites": [["Gd", "2e", 0.1607, 0.25, 0.234], ["C", "2e", 0.3522, 0.25, 0.8574], ["N", "2e", 0.1267, 0.25, 0.8825], ["N", "2e", 0.5734, 0.25, 0.837], ["Cl", "2e", 0.7522, 0.25, 0.4667]], "relaxed_in": "r²SCAN", "starting_structure": "a calculated one, made by putting other elements into a structure from the Materials Project or the Crystallography Open Database and relaxing it with the learned potential PET-OMat"}, "ground_state": {"method": "r²SCAN", "program": "dft", "energy_above_hull_meV_per_atom": 0, "magnetic_order": "antiferromagnetic"}, "notes_on_the_results": {"notes": ["They are fitted to E = −Σ J e·e over pairs of unit vectors, so a positive J favours parallel spins. There are 7 couplings, out to 6.5 Å, which take in those of longer bonds. Of the couplings, 1 is too small to tell from none, and taken as none. The model lacks a coupling between spins two steps apart along a row of neighbours, at 7.5 Å, which no order in a merely doubled cell can show. The fit misses the energies by 0.01 meV per spin, where those energies span 1.4 meV per spin.", "All of one atom's couplings add up to: Gd +0.89 meV. In such a sum each counts as positive where it favours this order. In the model, parallel spins lie 1.0 meV per spin above this order, with the structure held.", "Cooled in UppASD, the model ends in a spiral or canted state, 0.04 meV per spin below this order. That gain is 9.1% of the cooled state's energy. In that state the Gd–Gd pairs at 4.09 Å that are parallel in this order have a mean cosine of −0.26, and the Gd–Gd pairs at 4.89 Å that are opposed in this order have a mean cosine of +0.26.", "In a classical Monte Carlo (UppASD) the cooled state orders at 1.5 K, against 3.8 K in mean field. Since that state isn't the collinear order that was calculated, neither of its temperatures is given as a value."]}, "run_times": {"this_property": ["r²SCAN single point, 2 runs (20 atoms, 36 k-points, spin-polarised): 8 s each on 16 vCPUs (Intel Xeon).", "r²SCAN single point, 14 runs (spin-polarised): from 7 s (10 atoms, 60 k-points) to 18 s (20 atoms, 36 k-points) on 4 vCPUs (AMD EPYC), summing to 2.6 min.", "UppASD, classical Heisenberg Monte Carlo temperature scan with the model's ground state (4 spins and 28 couplings per cell, supercells of some thousands of spins): 72 s on 16 vCPUs (AMD EPYC).", "Together these used 34 vCPU-minutes."]}}